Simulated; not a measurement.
{"formula": "NiCo3O8", "space_group": "C2/m", "property": "orbital make-up of the electronic states", "method": {"name": "r²SCAN+U (U = 2.4 eV on Ni and 2.3 eV on Co), with Löwdin's projections of the states", "program": "our DFT code", "known_error": "In our tests on eleven compounds of Cr to Ni, VASP's U, which acts on other orbitals than our DFT code's, gave the d states 1 to 9 points more of the valence edge, in one made the lowest empty state another band's, and moved the d states' centre up by up to 0.4 eV and the anion's p down by up to 0.6 in the five where those were compared, while another choice of orbitals often changes a share by 10 to 60% of itself."}, "notes": ["Our DFT code projects the states on free atoms' orbitals, made orthogonal by Löwdin's method, and our own script averages over energy, so counts and shares are approximate.", "A shell's centre is the mean energy of the middle 80% of its filled states, over all its element's atoms, and its marks are the means around their 10% and 90% points. Its count includes its share of the bonds, so a formally empty shell has one too.", "What a shell has below the lowest energy that is counted, as in the 2s bands of N, O and F, is left out, so its count can be short.", "Energies are from the valence-band top, and states are counted down to −12 eV. A shell may have gaps between its marks, so its centre is a mean and needn't be a level. Weight in a distant band can pull a mark far out, and the centre too.", "The U lowers the filled states of the shell that it acts on and raises the empty ones, so these figures depend on its size.", "The shares of the highest filled and the lowest empty state are means over any states that are degenerate with them. Those within 0.3 eV can differ, since a flatter band nearby can outweigh that state.", "The rest of the states lies in shells that aren't named, such as most elements' outer s, or in no orbital, as between the atoms. Most metals' empty p shells aren't projected on, so their neighbours' counts and shares take in part of that weight.", "The remaining notes are on the crystal's structure and ground state.", "In our tests on oxides, the gap in r²SCAN with a U missed measured ones by 0.5 eV on average, and was about as often too wide as too narrow.", "r²SCAN+U can choose the wrong magnetic order, or give one to a crystal that really has none.", "With a U, an order of the d orbitals can distort a crystal far more than it really does."], "caution": "The crystal's structure or ground state is in some doubt; see the notes after the results.", "structure": {"cell": {"a": 9.715, "b": 5.495, "c": 5.506, "beta": 123.87}, "sites": [["Ni", "2a", 0, 0, 0], ["Co", "2c", 0, 0, 0.5], ["Co", "4e", 0.25, 0.25, 0], ["O", "4i", 0.2307, 0, 0.2088], ["O", "4i", 0.2339, 0, 0.7593], ["O", "8j", 0.0155, 0.2269, 0.7641]], "relaxed_in": "r²SCAN+U (U = 2.4 eV on Ni and 2.3 eV on Co)", "starting_structure": "a calculated one from the Materials Project"}, "values": {"filled_shells": {"Ni 3d": {"electrons_per_atom": 8.0, "centre_eV": -3.57, "lower_mark_eV": -5.7, "upper_mark_eV": -1.3}, "Co 3d": {"electrons_per_atom": 6.9, "centre_eV": -3.37, "lower_mark_eV": -5.9, "upper_mark_eV": -0.8}, "O 2p": {"electrons_per_atom": 4.8, "centre_eV": -2.92, "lower_mark_eV": -5.6, "upper_mark_eV": -0.5}}, "shares_within_0.3_eV_of_the_valence_band_top_percent": {"O 2p": 75, "Co 3d": 22, "Ni 3d": 2, "the rest": 1}, "shares_within_0.3_eV_of_the_conduction_band_bottom_percent": {"Co 3d": 56, "O 2p": 24, "Ni 3d": 18, "the rest": 2}, "shares_of_the_highest_filled_state_percent": {"O 2p": 72, "Co 3d": 23, "Ni 3d": 4, "the rest": 1}, "shares_of_the_lowest_empty_state_percent": {"Ni 3d": 39, "Co 3d": 29, "O 2p": 27, "the rest": 4}}, "ground_state": {"method": "r²SCAN+U", "program": "our DFT code", "energy_above_hull_meV_per_atom": 213, "magnetic_order": "antiferromagnetic"}, "notes_on_the_results": {"notes": ["The remaining notes are on the crystal's structure and ground state.", "The crystal's relaxation began in space group R-3m with 12 atoms in the primitive cell, and didn't keep that symmetry.", "Another structure of this formula, one from the Materials Project in space group R-3m, lies 37 meV per atom below the crystal.", "The electrons with a U may settle in several states, and this is the lowest that a search found in this cell."]}, "run_times": {"this_property": ["Our DFT code, r²SCAN+U single point with density of states (24 atoms, 6×6×6 k-mesh, 12×12×12 k-mesh for the density of states, spin-polarised): 7.6 min on 16 vCPUs (Intel Xeon)."]}}